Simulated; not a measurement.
{"formula": "LiMnO(PO4)", "space_group": "P-1", "property": "dielectric response", "method": {"name": "r²SCAN+U (U = 1.7 eV on Mn) finite displacements for the vibrations and the Born charges, by forces and Berry phases, and HSE06 perturbation theory for the electronic permittivity, at 0 K, in its magnetic order", "program": "dft", "known_error": "In our tests of this method on magnetic insulators in which HSE06 gave a value, most of them with a U, the electronic permittivity was typically 5% from the measured one (12 crystals, whose mean errors reached 10%), and the static one typically 7% (15, many measured at room temperature, whose mean errors reached 21%)."}, "notes": ["Perturbation theory here doesn't take r²SCAN with spin, so the electronic permittivity is HSE06's, on the same structure.", "The indices and the reflectance, at normal incidence, hold well below the gap and above the vibrations, and the polarisability is by Clausius and Mossotti's relation. A single permittivity is a mean over directions, and the single index and the reflectance follow from the mean electronic permittivity. The principal indices are listed lowest first, and the birefringence is their spread.", "Tensors have x along a and y in the plane of a and b, and a Born tensor is that of the atom at its site's listed position, with a row for each direction of the field. An element's sites are numbered in the structure's order.", "The listed frequencies are harmonic, at Γ and transverse, with each degenerate set given once. Stability away from Γ wasn't calculated.", "The remaining notes are on the crystal's structure and ground state.", "In our tests on oxides, the gap in r²SCAN with a U missed measured ones by 0.5 eV on average, and was about as often too wide as too narrow.", "r²SCAN+U can choose the wrong magnetic order, or give one to a crystal that really has none."], "values": {"static_permittivity": 16.2, "electronic_permittivity": 4.58, "ionic_permittivity": 11.6, "refractive_index": 2.14, "principal_refractive_indices": [1.964, 2.023, 2.405], "birefringence": 0.44, "reflectance_below_the_gap": 0.132, "electronic_polarisability_Å3_per_formula_unit": 10.3, "static_permittivity_tensor": [[9.68, 0.71, -3.1], [0.71, 12.0, -0.7], [-3.1, -0.7, 26.8]], "electronic_permittivity_tensor": [[3.99, 0.17, -0.44], [0.17, 4.23, -0.44], [-0.44, -0.44, 5.52]], "born_charges_e": [{"site": "Li", "mean": 1.14, "tensor": [[1.26, -0.09, -0.01], [-0.03, 1.15, 0.05], [0.07, 0.02, 1.01]]}, {"site": "Mn1", "mean": 5.32, "tensor": [[4.75, 0.83, -1.3], [0.27, 3.87, -1.37], [0.7, -1.36, 7.35]]}, {"site": "Mn2", "mean": 5.28, "tensor": [[3.7, -0.14, -1.07], [0.99, 5.14, -0.91], [-1.96, -0.55, 7.01]]}, {"site": "P", "mean": 4.51, "tensor": [[4.46, 0.14, 1.33], [-0.8, 4.62, 0.38], [-0.65, -0.12, 4.46]]}, {"site": "O1", "mean": -2.79, "tensor": [[-1.48, -0.39, 1.41], [-0.47, -1.59, 1.67], [1.38, 1.67, -5.3]]}, {"site": "O2", "mean": -1.95, "tensor": [[-2.55, 0.33, 0.79], [0.52, -1.5, -0.34], [1.04, -0.31, -1.79]]}, {"site": "O3", "mean": -1.98, "tensor": [[-1.46, 0.75, -0.53], [0.75, -2.49, 1.05], [-0.31, 1.11, -2.0]]}, {"site": "O4", "mean": -2.08, "tensor": [[-1.41, -0.32, -0.29], [0.09, -3.17, -1.08], [0.05, -1.08, -1.66]]}, {"site": "O5", "mean": -2.16, "tensor": [[-3.04, -0.76, -1.51], [-0.69, -1.53, -0.6], [-0.96, -0.34, -1.89]]}], "infrared_active_frequencies_cm-1": [97, 157, 192, 253, 293, 299, 310, 321, 353, 362, 389, 400, 436, 490, 527, 545, 564, 575, 615, 637, 954, 979, 986, 1035], "permittivity_that_each_adds": [3.32, 0.15, 0.14, 0.39, 0.96, 0.28, 0.34, 0.51, 0.11, 0.35, 0.67, 0.36, 0.2, 0.2, 0.4, 0.32, 1.81, 0.06, 0.0, 0.02, 0.2, 0.32, 0.26, 0.19], "other_optical_frequencies_cm-1": [111, 135, 168, 214, 287, 299, 302, 325, 361, 395, 414, 483, 530, 587, 602, 618, 772, 983, 1010, 1046, 1098], "highest_polar_longitudinal_frequency_cm-1": 1177}, "structure": {"cell": {"a": 5.089, "b": 5.196, "c": 6.82, "alpha": 106.54, "beta": 106.98, "gamma": 99.7}, "sites": [["Li", "2i", 0.2751, 0.6523, 0.2514], ["Mn", "1a", 0, 0, 0], ["Mn", "1b", 0, 0, 0.5], ["P", "2i", 0.3217, 0.649, 0.757], ["O", "2i", 0.1016, 0.9466, 0.2601], ["O", "2i", 0.1054, 0.666, 0.8764], ["O", "2i", 0.2583, 0.7874, 0.5831], ["O", "2i", 0.3094, 0.3412, 0.648], ["O", "2i", 0.3739, 0.2281, 0.0744]], "relaxed_in": "r²SCAN+U (U = 1.7 eV on Mn)", "starting_structure": "a calculated one from the Materials Project"}, "ground_state": {"method": "r²SCAN+U", "program": "dft", "energy_above_hull_meV_per_atom": 18, "magnetic_order": "antiferromagnetic"}, "notes_on_the_results": {"notes": ["Of the 11.6 that the ions add to the mean permittivity, 3.32 comes from the vibration at 97 cm⁻¹ (kinetic energy 87% Li), 1.81 from that at 564 cm⁻¹ (86% O and 11% Mn) and 0.96 from that at 293 cm⁻¹ (54% Mn, 28% O and 12% P). The polar vibrations' mean frequency, weighted by what each adds and taken over inverse squares, is 168 cm⁻¹.", "The lowest optical vibration's kinetic energy is 87% Li, and the highest one's 66% O and 33% P.", "The structure's symmetry forbids piezoelectricity.", "For comparison, the crystal was relaxed again and calculated wholly in PBEsol, with a U of 3.9 eV on Mn. Its volume there is 0.3% larger. Its gap on the k-mesh is then 1.13 eV. That gives a mean electronic permittivity of 5.62 and a static one of 16.1, with the lowest vibration at 102 cm⁻¹. That relaxation, and any run in PBEsol with phonons or Berry phases, count in this record's times, but not in its values."]}, "run_times": {"this_property": ["r²SCAN+U finite-difference Γ-point phonons with their ground state (32 atoms, 64 k-points, spin-polarised): 15 min on 16 vCPUs (AMD EPYC).", "r²SCAN+U single point with Berry-phase polarisation, 49 runs (32 atoms, 90 k-points, spin-polarised): 17 to 56 s each on 16 vCPUs (AMD EPYC), summing to 33 min.", "HSE06 single point (32 atoms, 18 k-points, spin-polarised): 36 s on 16 vCPUs (AMD EPYC).", "HSE06 DFPT permittivity and Born charges with their ground state (32 atoms, 18 k-points, further k-points of its own for the field's response, spin-polarised): 4.7 min on 32 vCPUs (AMD EPYC).", "PBEsol+U single point, 2 runs (32 atoms, spin-polarised): 11 s (40 k-points) and 25 s (140 k-points) on 16 vCPUs (AMD EPYC).", "PBEsol+U relaxation (32 atoms, 40 k-points, spin-polarised, 7 steps): 21 s on 16 vCPUs (AMD EPYC).", "PBEsol+U single point with band energies, 3 runs (32 atoms, 140 k-points, spin-polarised): from 16 s (bands at 15 k-points) to 40 s (bands at 116 k-points) on 16 vCPUs (AMD EPYC), summing to 91 s.", "PBEsol+U DFPT Γ-point phonons, permittivity and Born charges with their ground state (32 atoms, 90 k-points, further k-points of its own for the field's response, spin-polarised): 5.3 min on 16 vCPUs (AMD EPYC).", "PBEsol+U DFPT Γ-point phonons with their ground state (32 atoms, 350 k-points, spin-polarised): 22 min on 16 vCPUs (AMD EPYC).", "Together these used 23 vCPU-hours."]}}